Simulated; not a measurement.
{"formula": "Ca2Al2O5", "space_group": "Fmmm", "property": "large polarons", "method": {"name": "r²SCAN, by Fröhlich's model and Feynman's solution of it, from the band masses, the Born charges and the vibrations at Γ", "program": "dft", "known_error": "In our tests on six simple semiconductors and halides, the electrons' coupling lay within 20% of the value that follows from measurements in five (listed by Devreese, arXiv:cond-mat/0004497) and was half of it in CuCl (whose measured phonon we took from memory), and holes, edges of d or f bands and compounds of Pb, Bi or Po weren't tested."}, "notes": ["Masses are in electron masses, at the polar phonons' energy from each band edge, and α is the Fröhlich coupling. The model leaves out short-range forces, which can trap a carrier whatever its α.", "The remaining notes are on the crystal's structure and ground state.", "The crystal lies 28 meV per atom above another structure of this formula, a measured one (COD 9002389) in space group Ima2.", "The gap in r²SCAN is typically 20 to 30% too narrow, by our tests."], "caution": "Some of these results are doubtful; see the notes after them.", "structure": {"cell": {"a": 7.439, "b": 7.616, "c": 14.447}, "sites": [["Ca", "16m", 0, 0.227, 0.1437], ["Al", "8d", 0.25, 0, 0.25], ["Al", "8g", 0.3232, 0, 0], ["O", "8f", 0.25, 0.25, 0.25], ["O", "8h", 0, 0.3356, 0], ["O", "8i", 0, 0, 0.2619], ["O", "16n", 0.2185, 0, 0.1082]], "relaxed_in": "r²SCAN", "starting_structure": "a calculated one from the Alexandria database"}, "values": {"electron_frohlich_coupling": 2.09, "electron_polaron_binding_meV": 163, "electron_polaron_mass_m_e": 0.72, "hole_frohlich_coupling": 4.08, "hole_polaron_binding_meV": 333, "hole_polaron_mass_m_e": null, "mean_longitudinal_polar_phonon_meV": 76}, "ground_state": {"method": "r²SCAN", "program": "dft", "energy_above_hull_meV_per_atom": 28, "magnetic_order": "none"}, "notes_on_the_results": {"notes": ["ε∞ is 3.20 and ε₀ is 10.8, and 1/ε∞ − 1/ε₀, as a mean over directions, is 0.220. The longitudinal polar modes that screen most lie between 43 and 109 meV.", "Electrons, at Γ: the conductivity mass is 0.48, and α uses ⟨√m⟩² = 0.48. Summed over the polar modes, α is 2.09, and with a mean phonon of 76 meV the length √(ħ/2mω) is 10.2 Å. The polaron is bound by 163 meV, and its mass is 0.72.", "Holes, at Γ: the conductivity mass is 1.4, and α uses ⟨√m⟩² = 1.9. Summed over the polar modes, α is 4.08, and with a mean phonon of 77 meV the length √(ħ/2mω) is 5.1 Å. The polaron is bound by 333 meV, and its mass is 8.7. With the band's anisotropy, the coupling is taken to add to the polaron's mass as α = 5.86 would in a round band. By direction and band, the masses run from about 0.88 to 49 or more, so one mass stands for them only roughly. The polaron's mass counts as no value, since at so strong a coupling it rises steeply with any error in α, and the carrier may trap itself."]}, "run_times": {"this_property": ["r²SCAN DFPT Γ-point phonons, permittivity and Born charges with their ground state (18 atoms, 45 k-points, further k-points of its own for the field's response): 24 s on 16 vCPUs (AMD EPYC).", "r²SCAN single point with band energies (18 atoms, 45 k-points, bands at 56 k-points): 5 s on 16 vCPUs (AMD EPYC).", "Together these used 7.7 vCPU-minutes."]}}